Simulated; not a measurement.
{"formula": "Ce2HfGeN5", "space_group": "Cmc2_1", "property": "magnetic ground state among collinear orders", "method": {"name": "r²SCAN", "program": "dft", "known_error": "On compounds of Ce, Yb and the actinides in our tests, it told rightly whether a magnet has a net moment or is an antiferromagnet in 29 of 41, and gave moments to 30 of 43 that have no magnetic order. Its competing phases and elements may have used any of our builds. Put on one zero, their energies agreed within 0.13 meV per atom in nine of ten, but about one magnetic run in fifty ended in another state."}, "notes": ["The moments are spins alone, and a site's is that within a sphere whose radius is about 0.4 of its atom's shortest bond.", "A label such as Ce1 counts that element's sites, in the structure's order.", "The values with spin–orbit coupling rest on a further run, with no atom moved and the spins started along c. All the others leave it out.", "The polarisation is averaged over about 0.1 eV.", "r²SCAN leaves the 4f electron of trivalent Ce at the Fermi level, which can make an insulator a metal. A partly filled 4f shell has several states in r²SCAN, and a calculation can end in one that is up to 0.1 eV per atom above the lowest.", "r²SCAN can give a metal moments that are too large, or that the real one lacks, and can choose the wrong order.", "The moment on Ce is the spin alone, without the orbital moment, which opposes the spin and is usually larger."], "caution": "Some of these results are doubtful; see the notes after them.", "structure": {"cell": {"a": 3.265, "b": 13.833, "c": 10.4}, "sites": [["Ce", "4a", 0, 0.1206, 0], ["Ce", "4a", 0, 0.1358, 0.4232], ["Hf", "4a", 0, 0.218, 0.7053], ["Ge", "4a", 0, 0.4968, 0.2334], ["N", "4a", 0, 0.054, 0.6674], ["N", "4a", 0, 0.2873, 0.0601], ["N", "4a", 0, 0.2957, 0.3439], ["N", "4a", 0, 0.3696, 0.696], ["N", "4a", 0, 0.4964, 0.9134]], "relaxed_in": "r²SCAN", "starting_structure": "a calculated one from the Alexandria database"}, "values": {"magnetic_order": "ferromagnetic", "kind_of_order_is_decided_in_this_method": false, "net_moment_μB_per_formula_unit": 0.81, "magnetisation_T": 0.08, "site_moments_μB": {"Ce1": 0.55, "Ce2": 0.23}, "spin_polarisation_at_fermi_level_percent": 87, "with_spin_orbit": {"sizes_of_spin_moments_μB": {"Ce": {"from": 0.27, "to": 0.47}}, "net_spin_moment_μB_per_formula_unit": 0.77}, "without_it_on_the_same_k_points": {"sizes_of_spin_moments_μB": {"Ce": {"from": 0.29, "to": 0.5}}, "net_spin_moment_μB_per_formula_unit": 0.82}, "list_of_orders_from_another_structure_or_filling": [{"order": "spins opposed in none of the Ce1–Ce2 pairs at 3.63 Å, all at 3.83 Å, none at 4.89 Å and none at 5.48 Å", "energy_meV_per_magnetic_atom": -3.0}, {"order": "spins opposed in all of the Ce1–Ce2 pairs at 3.63 Å, none at 3.83 Å, all at 4.89 Å and all at 5.48 Å", "energy_meV_per_magnetic_atom": -2.1}, {"order": "spins opposed in all of the Ce1–Ce2 pairs at 3.63 Å, all at 3.83 Å, all at 4.89 Å and none at 5.48 Å", "energy_meV_per_magnetic_atom": -0.8}, {"order": "parallel spins", "energy_meV_per_magnetic_atom": 0}]}, "ground_state": {"method": "r²SCAN", "program": "dft", "energy_above_hull_meV_per_atom": 12}, "notes_on_the_results": {"notes": ["By their coarse meshes of k-points, the list's energies can be several meV off.", "The runs in the list of orders had another structure, spin state or filling of the orbitals than the ground state, so their energies don't measure the coupling of its spins.", "The magnetic order is undecided, since no other order was obtained on this structure. The values are for the one that reached it. The pairs that N bridges at over 140° are Ce–N–Ce at 4.89 Å (157°) and 5.48 Å (176°).", "This is the lowest state found from 15 collinear starts. The list's distances and energies, per magnetic atom, are from rougher runs with fewer k-points, on the structure to which parallel spins first relaxed. With the two compared states relaxed and with the full k-points, the lowest of them no longer lies lower. The list leaves out further states, from +1.3 up. The atoms that count as magnetic here are half of the Ce.", "Parallel spins gain 33 meV per magnetic atom by a distortion that changes the crystal's symmetry, to which an opposed start led. Much of that gain may come from another filling of the f orbitals, and not from the atoms' moves. No other order was obtained there, so none is compared with it."]}}